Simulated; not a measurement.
{"formula": "AgBSe2", "space_group": "P-1", "property": "refractive index and optical absorption", "method": {"name": "r²SCAN+rVV10 by independent particles, moved to HSE06's gap, without excitons, local fields, phonons or spin–orbit coupling", "program": "dft", "known_error": "In our tests on 54 crystals with direct gaps over 1.2 eV, it missed the refractive index measured below the gap by 3% on average, while Abbe numbers were about a quarter too high, and absorption near the edge was often only half the measured."}, "notes": ["Local fields would lower the index and the absorption most for light polarised perpendicular to its layers. In our tests on four layered semiconductors, that index less the one within the layers was 0.2 to 0.6 too high, so a large birefringence may be half the real one, and a small one many times too small or of the wrong sign.", "The onsets share the error of HSE06's gap. In our tests on 80 compounds of Cu or Ag, HSE06 missed the measured gap by 0.35 eV on average, and was usually too narrow.", "Coordinates of k are in the reciprocal axes of the conventional cell.", "The remaining notes are on the crystal's structure and ground state.", "r²SCAN+rVV10 puts Cu's and Ag's filled d levels too high, so such a compound's gap is typically 0.6 to 1.1 eV too narrow, and can close."], "caution": "The crystal's structure or ground state is in some doubt; see the notes after the results.", "values": {"refractive_index_at_long_wavelengths": 2.4, "electronic_permittivity": 5.76, "refractive_index_at_589_nm": 2.65, "refractive_index_at_589_nm_by_polarisation": {"at 54° from a": 2.36, "at 20° from c": 2.47, "at 30° from b": 3.07}, "birefringence_at_long_wavelengths": 0.428, "birefringence_at_589_nm": 0.712, "abbe_number": null, "onset_of_direct_absorption_at_1_per_μm_eV": 2.53, "onset_above_band_gap_eV": 0.2, "onset_of_direct_absorption_at_10_per_μm_eV": 2.61, "direct_absorption_at_589_nm_per_μm": 0, "efficiency_of_an_ideal_solar_cell_0.5_μm_thick_by_direct_absorption_percent": 10.8}, "structure": {"cell": {"a": 5.893, "b": 6.442, "c": 6.027, "alpha": 77.5, "beta": 63.34, "gamma": 87.25}, "sites": [["Ag", "1a", 0, 0, 0], ["Ag", "1d", 0.5, 0, 0], ["B", "2i", 0.1535, 0.3873, 0.8699], ["Se", "2i", 0.1045, 0.4382, 0.2003], ["Se", "2i", 0.3988, 0.2142, 0.6583]], "relaxed_in": "r²SCAN+rVV10", "starting_structure": "a calculated one from the Alexandria database"}, "ground_state": {"method": "r²SCAN+rVV10", "program": "dft", "energy_above_hull_meV_per_atom": 144, "magnetic_order": "none"}, "notes_on_the_results": {"notes": ["Every transition is moved up by 0.57 eV, which makes the least direct gap 2.53 eV, as in HSE06. The band gap in HSE06 is 2.34 eV, and without phonons nothing is absorbed between the two.", "The transition across r²SCAN+rVV10's least direct gap, at the zone-boundary point k = (0, 0.5, 0.5), is allowed: its Kane energy 2|p|²/m is 2.54 eV, as a mean over polarisations.", "Some polarisation reaches 1 per μm at 2.53 eV, and at 2.96 eV all of them do, a spread of 0.43 eV. The first polarisation lies at 32° from b and the last at 26° from c, 89° apart.", "Up to 10 eV, the mean ε₂, smoothed by 0.1 eV, has peaks of 4.2 at 3.3 eV, 7.0 at 5.1 eV and 5.5 at 7.7 eV.", "The mean index rises by 0.5598 from 656 to 486 nm, for an Abbe number of 3.0, which doesn't count, since the crystal absorbs at or near those wavelengths.", "Sunlight (AM1.5G) offers 8.4 mA/cm² above the band gap of 2.34 eV, of which a film 500 nm thick on a mirror, with no reflection at its front, absorbs 5.8 by direct transitions. With only the radiative loss of a perfect absorber with that gap, a film's efficiency would be 10.8%.", "The remaining notes are on the crystal's structure and ground state.", "Another structure of this formula, one built by analogy with a form of CuBSe₂, in space group I-42d, lies 98 meV per atom below the crystal."]}, "run_times": {"this_property": ["HSE06 single point with band energies (8 atoms, 48 k-points, bands at 6 k-points): 14 s on 16 vCPUs (AMD EPYC).", "r²SCAN+rVV10 single point with independent-particle optics (8 atoms, 100 k-points, 91 bands, k·p interpolation between the k-points): 61 s on 4 vCPUs (AMD EPYC).", "r²SCAN+rVV10 single point with independent-particle optics (8 atoms, 100 k-points, 1 k-point for the optics, 15 empty bands): 32 s on 4 vCPUs (AMD EPYC).", "Together these used 9.9 vCPU-minutes."]}}